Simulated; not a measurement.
{"step": "C2H5* → CH3* + CH2*", "face": "ZrSi₂(021)", "about": "Part of a network of reactions for the thermal atomic layer deposition of ZrSi2 on itself. The slab was cut from the crystal at rev-vdW-DF2's lattice (a = 3.698, b = 14.789, c = 3.674 Å), and is 8.9 Å thick, with its lowest 56% of atoms held and Si outermost. In rev-vdW-DF2 it had the lowest surface energy, by only 2.8%, of 36 endings of 9 low-index faces that aren't polar, each in its smallest cell, at chemical potentials midway between those of the film's equilibria with its two neighbouring solids. In rev-vdW-DF2's tests of this slab with Cl, CO and an adatom, a finer k-mesh than the energies' moved an energy of adsorption by up to 0.02 eV (1.3%), a wider cell (where the site was the same) by 0.03 eV (2.3%), and more held layers by 0.10 eV (7.1%), where the percentages are of those energies' mean size. By rev-vdW-DF2's static energies this ending would take up more Si even at the film's Si-poor limit, so a lone fragment here binds to a face that would probably be partly covered.", "method": "Plane-wave PAW DFT in our DFT code. rev-vdW-DF2 made the structures and vibrations, from starts that learned potentials proposed, and r²SCAN+rVV10, optB88-vdW and RPBE are single points on those structures. optB88-vdW is close kin to rev-vdW-DF2, so their agreement shows little, and RPBE has no dispersion, so it binds large fragments too weakly. A star marks what is adsorbed. Each fragment is alone in its cell on a clean face, where a film that grows is crowded and rough. Energies are electronic, with no zero-point energy unless they say so. The slab is Zr18Si36, with its lowest 30 atoms held, in a cell of 0.92 nm² by 25 Å, with a dipole correction. Its k-mesh is 2×2 shifted for structures and 3×3 for energies, which are extrapolated from a Gaussian smearing of 0.2 eV. Each energy had a search for lower electronic states. rev-vdW-DF2's also tested for a magnet, and the other methods have spin only where it found one. Wavenumbers are with the slab held still, so by the reduced mass the stretch of a bond to one of its atoms is too low, by up to about half where that atom is much the lighter. Reactants and products are each at their lowest found, and apart, from runs that aren't among those timed here. Atoms count as bonded within 1.22 times the sum of their covalent radii plus 0.1 Å, and hollows of different stacking aren't told apart.", "search": "The learned potential PET-MAD began 18 scans and 40 guesses with the bonds half made, and refined the lowest, which it also tried at 24 other places. Another learned potential climbed from 32 copies of the lowest tops. DFT tried 3 of the lowest paths, and a lower one may exist. Moves between sites and conformers are taken to be faster than the step. One calculator jumped between all these structures, which is the likely cause of any warning on its trajectory's energy.", "known_errors": ["Against 15 barriers of small molecules on Ru, Rh, Ir and NiAl, derived from measurements (three are those of functionals that match molecular beams, one of them RPBE), the mean absolute error was 0.41 eV (46% of the mean size) in rev-vdW-DF2, 0.50 (55%) in r²SCAN+rVV10, 0.35 (39%) in optB88-vdW and 0.16 (18%) in RPBE. On average rev-vdW-DF2 put the 7 from the gas 0.56 eV (77%) too low, the 5 splittings on the surface 0.29 eV (31%) too low and the 3 recombinations 0.28 eV (22%) too high. In rev-vdW-DF2, 29 differences between them of over 0.2 eV (0.87 on average) were 58% off, and 86% had the right sign. So rev-vdW-DF2 missed our pass mark (0.2 eV and 25%, with differences under 50% off and 85% right in sign). RPBE met it. Trends between faces are barely tested. No measured case had a halogen, a precursor or a large ligand, or was on Mo or a silicide.", "A random 162 steps were searched again on PET-MAD alone, about three times as hard and from another seed. In rev-vdW-DF2 its top was over 0.1 eV lower (about 14% of a typical barrier) in 24, and that much higher in 11. Only 10 of the lower ones were converged saddles that lead to the products, and those were at most 0.5 eV lower.", "As a test of the program alone, VASP made r²SCAN+rVV10 single points on the same structures for 1099 steps of smaller fragments without spin. Its barriers differed from our DFT code's by a mean 0.004 eV (0.6% of their mean size), and by at most 0.03."], "outcome": "The top is a saddle that was converged on DFT's forces, with a negative curvature along its mode. DFT relaxations from its two sides gave the structures before and after it. Those could stop at 0.05 eV/Å, so either may be a shelf and no true minimum.", "top_above_the_reactants_eV": {"rev-vdW-DF2": 2.26, "r²SCAN+rVV10": 2.43, "optB88-vdW": 2.24, "RPBE": 2.32, "range": "0.19 eV, 8% of their mean size (0.19 eV without RPBE)"}, "reaction_energy_eV": {"rev-vdW-DF2": -0.13, "r²SCAN+rVV10": -0.23, "optB88-vdW": -0.13, "RPBE": -0.01, "range": "0.22 eV, 176% of their mean size (0.10 eV without RPBE)", "signs": "too near zero to tell"}, "rates": {"about": "By transition-state theory, at kT/h over the highest in free energy of the top and the two sides, with no tunnelling, diffusion or count of equivalent paths. Where two fragments meet, a constant is per site, and is to be multiplied by both coverages. The adsorbate's atoms vibrate harmonically on a rigid slab, with imaginary modes and those under 50 cm⁻¹ raised to that, which understates the entropy of what is loosely bound.", "°C": [200, 300, 400], "forward": {"rev-vdW-DF2_zero_point_change_to_the_top_eV": -0.11, "rev-vdW-DF2_prefactor_over_the_top_at_300_°C_per_s": "9.5e+12", "log10_rate_constant_per_s": {"rev-vdW-DF2": [-10.1, -6.0, -3.1], "r²SCAN+rVV10": [-11.8, -7.4, -4.3], "optB88-vdW": [-9.9, -5.8, -2.9], "RPBE": [-10.7, -6.5, -3.5], "range": [1.9, 1.6, 1.4], "range_without_RPBE": [1.9, 1.6, 1.4]}}, "backward": {"rev-vdW-DF2_zero_point_change_to_the_top_eV": 0.02, "rev-vdW-DF2_prefactor_over_the_top_at_300_°C_per_s": "1.3e+13", "log10_rate_constant_per_s": {"rev-vdW-DF2": [-12.6, -8.1, -4.9], "r²SCAN+rVV10": [-15.4, -10.4, -6.9], "optB88-vdW": [-12.4, -7.9, -4.8], "RPBE": [-11.9, -7.5, -4.4], "range": [3.5, 2.9, 2.5], "range_without_RPBE": [3.0, 2.5, 2.1]}}}, "in_rev-vdW-DF2": {"apart": {"C2H5*": "C to 1 Si and 1 Zr; H to 1 Zr", "CH2*": "C to 1 Si and 1 Zr", "CH3*": "C to 1 Si and 1 Zr; H to 1 Zr"}, "along_the_path": {"before": {"eV_against_the_top_on_the_structures_mesh": -2.04, "parting_C1–C4_Å": 1.53, "bonded": "C to 1 Si"}, "top": {"eV_against_the_top_on_the_structures_mesh": 0.0, "parting_C1–C4_Å": 2.31, "bonded": "C to 1 Si and 1 Zr; C to 1 Zr"}, "after": {"eV_against_the_top_on_the_structures_mesh": -1.68, "parting_C1–C4_Å": 4.47, "bonded": "C to 1 Si and 1 Zr; C to 1 Si"}}, "at_the_top": {"bonds_to_the_slab_Å": {"C1–Si(s)": [1.84], "C1–Zr(s)": [2.57], "C4–Zr(s)": [2.75]}, "own_bonds_Å": {"C1–H2": 1.09, "C1–H3": 1.09, "C4–H5": 1.09, "C4–H6": 1.09, "C4–H7": 1.09}, "bader_charge_e": -1.06, "bader_charges_e": {"C1": -0.95, "H2": 0.05, "H3": 0.05, "C4": -0.23, "H5": 0.01, "H6": 0.01, "H7": 0.0}, "work_function_eV": {"clean": 4.95, "with_it": 4.65}, "d_band_centre_of_the_bonded_atoms_when_clean_eV": 1.3, "largest_move_of_a_slab_atom_Å": 0.25, "wavenumbers_cm-1": "346i 66 117 222 253 274 451 573 706 724 886 926 1080 1311 1395 1403 2971 3009 3074 3092 3110", "structure_Å": "C1 0.00 0.00 0.97; H2 0.61 0.74 1.50; H3 -0.35 -0.80 1.62; C4 -1.81 1.08 1.90; H5 -2.08 0.12 2.35; H6 -1.03 1.59 2.46; H7 -2.69 1.72 1.82; Zr(s) -1.55 0.97 -0.83; Si(s) 0.76 -0.58 -0.60"}}, "run_times": ["a search for a fragment's poses with the learned potential PET-MAD (61 atoms): 253 s on 16 vCPUs (Intel Xeon).", "a search for a step's saddles with the learned potential PET-MAD (61 atoms): 700 s on 16 vCPUs (AMD EPYC).", "rev-vdW-DF2 search for a saddle and its ends in our DFT code, with the learned potential PET-MAD choosing the steps (61 atoms): 835 s on 16 vCPUs (Intel Xeon).", "rev-vdW-DF2 relaxation of a slab in our DFT code (54 atoms): 18 s on 16 vCPUs (AMD EPYC).", "rev-vdW-DF2 single point on a slab in our DFT code, with a search for lower electronic states, 3 runs (54 to 61 atoms): 11 to 121 s each on 16 vCPUs (AMD EPYC).", "r²SCAN+rVV10 single point on a slab in our DFT code, with a search for lower electronic states, 2 runs (54 to 61 atoms): 105 to 118 s each on 16 vCPUs (Intel Xeon).", "optB88-vdW single point on a slab in our DFT code, with a search for lower electronic states, 2 runs (54 to 61 atoms): 36 to 50 s each on 16 vCPUs (Intel Xeon).", "RPBE single point on a slab in our DFT code, with a search for lower electronic states, 2 runs (54 to 61 atoms): 16 to 88 s each on 16 vCPUs (AMD EPYC, Intel Xeon).", "searches for saddles and their ends with a learned potential, and not DFT (61 atoms): 33 s on one shared H100.", "rev-vdW-DF2 force constants of an adsorbate by finite differences in our DFT code, 2 runs (61 atoms): 240 to 257 s each on 16 vCPUs (AMD EPYC, Intel Xeon)."]}